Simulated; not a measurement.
{"series": "on hydroxylated α-Al₂O₃(0001), with 15.3 bridging OH per nm²: first AlMe₂(OiPr) monomer binds at O–H and loses Me as CH₄; and in this step O₃ enters a C–H bond of the grafted group's L", "what_changes": "which ligand L reacts", "about": "These values are gathered from the members' own records, and the series may have further members that aren't given here. A pair of members is compared in the methods that have both. The methods disagree on it if two put it in opposite orders, each by more than any stated margin, and it's otherwise too close to tell if one is within that margin. Signs are counted likewise. A percentage is null where the mean size is within the margin. Agreement between methods doesn't show that they're right.", "quantities": [{"quantity": "the adsorption energy, in eV", "methods_and_checks": ["Plane-wave PAW DFT on slabs in the DFT code, with no zero-point terms. A learned potential proposed the structures, r²SCAN+rVV10 converged them, and any other method is a single point on those. This sort of step hasn't been checked against measurements. Where 17 of our saddles' energies from the gas were set against experiments, mostly for small molecules on silicon and metals, r²SCAN+rVV10 was off by 0.38 eV on average (70% of their mean size), and too low in 16. On the same structures the error was 0.30 eV (55%) in rev-vdW-DF2, 0.28 eV (51%) in RPBE. RPBE has no dispersion term, so can put a state that dispersion binds, as it does a large adsorbed molecule, far too high. The methods' agreement is therefore also counted without it."], "members": [{"member": "Me", "note": "Its own record lists a doubt. In its adsorbed state the surface is already a radical, so the gas has begun to react. The program warned of one of its states in rev-vdW-DF2 and RPBE.", "r²SCAN+rVV10": -1.22, "HSE06-D3(BJ)": -0.89, "rev-vdW-DF2": -0.72, "RPBE": -0.1, "ωB97M-V": -0.99}, {"member": "OiPr", "note": "Its own record lists a doubt. In its adsorbed state the surface is already a radical, so the gas has begun to react. The program warned of one of its states in rev-vdW-DF2 and RPBE.", "r²SCAN+rVV10": -1.39, "HSE06-D3(BJ)": -1.06, "rev-vdW-DF2": -0.89, "RPBE": -0.29, "ωB97M-V": -1.17}], "agreement": {"margin": 0.03, "all methods but RPBE": {"on_each_member's_sign": {"agree": 2, "disagree": 0}, "on_each_pair's_order": {"agree": 1, "disagree": 0}}, "all methods": {"on_each_member's_sign": {"agree": 2, "disagree": 0}, "on_each_pair's_order": {"agree": 1, "disagree": 0}}, "HSE06-D3(BJ) against r²SCAN+rVV10": {"on_each_member's_sign": {"agree": 2, "disagree": 0}, "on_each_pair's_order": {"agree": 1, "disagree": 0}, "mean_difference": 0.33, "mean_absolute_difference_as_percent_of_the_mean_size": 25.3, "mean_absolute_difference_in_changes_between_members_as_percent_of_their_mean_size": 0.0}, "rev-vdW-DF2 against r²SCAN+rVV10": {"on_each_member's_sign": {"agree": 2, "disagree": 0}, "on_each_pair's_order": {"agree": 1, "disagree": 0}, "mean_difference": 0.5, "mean_absolute_difference_as_percent_of_the_mean_size": 38.3, "mean_absolute_difference_in_changes_between_members_as_percent_of_their_mean_size": 0.0}, "ωB97M-V against r²SCAN+rVV10": {"on_each_member's_sign": {"agree": 2, "disagree": 0}, "on_each_pair's_order": {"agree": 1, "disagree": 0}, "mean_difference": 0.225, "mean_absolute_difference_as_percent_of_the_mean_size": 17.2, "mean_absolute_difference_in_changes_between_members_as_percent_of_their_mean_size": 5.9}, "RPBE against r²SCAN+rVV10": {"on_each_member's_sign": {"agree": 2, "disagree": 0}, "on_each_pair's_order": {"agree": 1, "disagree": 0}, "mean_difference": 1.11, "mean_absolute_difference_as_percent_of_the_mean_size": 85.1, "mean_absolute_difference_in_changes_between_members_as_percent_of_their_mean_size": 11.8}}}, {"quantity": "the reaction energy, in eV", "methods_and_checks": ["Plane-wave PAW DFT on slabs in the DFT code, with no zero-point terms. A learned potential proposed the structures, r²SCAN+rVV10 converged them, and any other method is a single point on those. This sort of step hasn't been checked against measurements. Where 17 of our saddles' energies from the gas were set against experiments, mostly for small molecules on silicon and metals, r²SCAN+rVV10 was off by 0.38 eV on average (70% of their mean size), and too low in 16. On the same structures the error was 0.30 eV (55%) in rev-vdW-DF2, 0.28 eV (51%) in RPBE. RPBE has no dispersion term, so can put a state that dispersion binds, as it does a large adsorbed molecule, far too high. The methods' agreement is therefore also counted without it."], "members": [{"member": "Me", "note": "Its own record lists a doubt.", "r²SCAN+rVV10": -2.24, "HSE06-D3(BJ)": -2.2, "rev-vdW-DF2": -2.02, "RPBE": -1.19, "ωB97M-V": -2.41}, {"member": "OiPr", "note": "Its own record lists a doubt.", "r²SCAN+rVV10": -2.91, "HSE06-D3(BJ)": -2.81, "rev-vdW-DF2": -2.58, "RPBE": -1.66, "ωB97M-V": -3.08}], "agreement": {"margin": 0.03, "all methods but RPBE": {"on_each_member's_sign": {"agree": 2, "disagree": 0}, "on_each_pair's_order": {"agree": 1, "disagree": 0}}, "all methods": {"on_each_member's_sign": {"agree": 2, "disagree": 0}, "on_each_pair's_order": {"agree": 1, "disagree": 0}}, "HSE06-D3(BJ) against r²SCAN+rVV10": {"on_each_member's_sign": {"agree": 2, "disagree": 0}, "on_each_pair's_order": {"agree": 1, "disagree": 0}, "mean_difference": 0.07, "mean_absolute_difference_as_percent_of_the_mean_size": 2.7, "mean_absolute_difference_in_changes_between_members_as_percent_of_their_mean_size": 9.0}, "rev-vdW-DF2 against r²SCAN+rVV10": {"on_each_member's_sign": {"agree": 2, "disagree": 0}, "on_each_pair's_order": {"agree": 1, "disagree": 0}, "mean_difference": 0.275, "mean_absolute_difference_as_percent_of_the_mean_size": 10.7, "mean_absolute_difference_in_changes_between_members_as_percent_of_their_mean_size": 16.4}, "ωB97M-V against r²SCAN+rVV10": {"on_each_member's_sign": {"agree": 2, "disagree": 0}, "on_each_pair's_order": {"agree": 1, "disagree": 0}, "mean_difference": -0.17, "mean_absolute_difference_as_percent_of_the_mean_size": 6.6, "mean_absolute_difference_in_changes_between_members_as_percent_of_their_mean_size": 0.0}, "RPBE against r²SCAN+rVV10": {"on_each_member's_sign": {"agree": 2, "disagree": 0}, "on_each_pair's_order": {"agree": 1, "disagree": 0}, "mean_difference": 1.15, "mean_absolute_difference_as_percent_of_the_mean_size": 44.7, "mean_absolute_difference_in_changes_between_members_as_percent_of_their_mean_size": 29.9}}}]}